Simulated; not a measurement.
{"material": "amorphous As₂₉In₁₇Se₅₄", "nominal_atomic_percent": {"As": 29.0, "In": 17.0, "Se": 54.0}, "how_its_cells_were_made": "A learned potential (a NEP) cooled 6 melts of about 100 atoms (starting temperature 1200 K) at 0.7 K/ps, under 0.3 GPa, and another, PET-MAD, annealed them. VASP, in r²SCAN+rVV10 without spin, then relaxed each glass's atoms and volume at 0 K. The melts were cooled under a load, which was chosen to bring six trial glasses near their measured densities. So fast a quench leaves more disorder than a real glass has, and the composition may really crystallise or unmix.", "cells": 6, "density": {"method": "The volume that VASP's r²SCAN+rVV10 gave after the learned potential's quench.", "known_error": "It was about 4% under the measured density in 32 chalcogenide glasses and films.", "g_per_cm3": 4.94}, "thermal_conductivity": {"method": "Calculated by the harmonic theory of Allen and Feldman, in r²SCAN+rVV10 without spin, by our plane-wave PAW DFT code. That relaxed each cell's atoms again at its volume, to 0.003 eV/Å, and found its force constants by perturbation theory, at 300 eV and Γ. They were interpolated to 4×4×4 wavevectors, with the long-ranged forces of the Born charges. Those forces are left out in cells 3 and 5, where the filled and empty levels at that k-point, which may be a defect's, lie within 0.5 eV, and the levels there are smeared by 0.05 eV. A mode's diffusivity sums its couplings to the others by the heat flux, and we gave that sum's delta function a Gaussian's standard deviation of 0.4 to 0.41 meV, which is four spacings of the lower half of the modes. The modes have Bose–Einstein statistics, and the structure is frozen at every temperature. Anharmonicity, the long free paths of sound waves, any electrons' heat and a film's interfaces are left out.", "known_error": "It usually reads low, and it failed its check on changes. For about 35 chalcogenide glasses and films at room temperature, it gave a median of about 0.75 of the measured value, and 0.6 to 1.15 for eight in ten. Most bulk selenides read about 0.7, as did Ge₂Sb₂Te₅, the best-measured film, while one laboratory's films and two Te-rich glasses mostly read high. It followed the changes among bulk Ge–Ga–Se glasses, but among like tellurides it did worse than assuming none. Other temperatures are unchecked, and many such glasses soften or crystallise below 600 K.", "numerical_tests": "In tests on about ten chalcogenide cells, another k-point moved the value at 300 K by up to 4%, and the recommended 500 eV by about 1% at most. Leaving out the Born charges' forces lowered it by 2 to 6%. VASP's force constants, with our own sum, gave 7% more in one cell. Twice the atoms moved GeSe₂'s by −1 ± 3%.", "at_300_k_w_per_m_k": 0.166, "its_standard_error_over_the_cells": 0.005, "by_cell_at_300_k_w_per_m_k": {"1": 0.164, "2": 0.159, "3": 0.17, "4": 0.189, "5": 0.163, "6": 0.15}, "thermal_diffusivity_at_300_k_mm2_per_s": 0.118, "by_temperature_w_per_m_k": {"100 K": 0.148, "150 K": 0.158, "200 K": 0.162, "250 K": 0.165, "300 K": 0.166, "400 K": 0.167, "500 K": 0.168, "600 K": 0.168}}, "minimum_thermal_conductivity": {"method": "Cahill and Pohl's formula, for comparison, with the speeds of sound from Voigt's averages of VASP's r²SCAN+rVV10 elastic constants. For those a learned potential proposed how the ions follow a strain.", "known_error": "It reads high. For about 35 chalcogenides, the value at 300 K was a median 1.3 times the measured one, and 1.1 to 2.1 for eight in ten. Such cells' Young's moduli average about 14% under the measured ones, so the speeds are probably a little low.", "longitudinal_and_transverse_speeds_km_per_s": [2.49, 1.35], "at_300_k_w_per_m_k": 0.31, "at_high_temperature_w_per_m_k": 0.31}, "thermodynamics": {"method": "Our harmonic sums over the same r²SCAN+rVV10 modes of our DFT code, at constant volume.", "known_error": "They weren't checked against measurements. They leave out anharmonicity, expansion, the glass transition and the configurational entropy.", "heat_capacity_j_per_g_k": {"100 K": 0.213, "150 K": 0.252, "200 K": 0.27, "250 K": 0.279, "300 K": 0.284, "400 K": 0.29, "500 K": 0.292, "600 K": 0.294}, "vibrational_entropy_at_300_k_j_per_k_and_mole_of_atoms": 41.6, "zero_point_energy_mev_per_atom": 25.1}, "vibrations": {"method": "Our sums over the same harmonic r²SCAN+rVV10 modes and Allen–Feldman diffusivities of our DFT code, with the cells pooled. A participation ratio is 1 where all atoms share a mode's energy equally.", "known_error": "They weren't checked against measurements. In four cells of various glasses, VASP's wavenumbers agreed within about 5 cm⁻¹ (root mean square). So small a cell describes the lowest band poorly, and overstates a localised mode's participation ratio.", "columns": ["per cent of the modes", "their mean diffusivity in mm²/s", "per cent of the conductivity at 300 K", "their mean participation ratio at Γ", "per cent of the infrared intensity at Γ, by the Born charges of cells 1, 2, 4 and 6"], "by_wavenumber_per_cm": {"0 to 20": [1.9, 0.534, 9.1, 0.39, 0.2], "20 to 40": [8.0, 0.297, 21.1, 0.46, 1.4], "40 to 60": [11.1, 0.214, 21.0, 0.46, 3.3], "60 to 80": [10.7, 0.164, 15.4, 0.45, 4.1], "80 to 100": [9.3, 0.128, 10.4, 0.44, 4.9], "100 to 120": [8.1, 0.1, 7.0, 0.38, 5.2], "120 to 140": [6.0, 0.066, 3.4, 0.28, 6.7], "140 to 160": [5.7, 0.045, 2.2, 0.18, 8.0], "160 to 180": [6.3, 0.042, 2.2, 0.17, 13.8], "180 to 200": [6.1, 0.045, 2.3, 0.17, 16.0], "200 to 220": [6.7, 0.039, 2.1, 0.17, 11.7], "220 to 240": [7.7, 0.03, 1.8, 0.15, 11.3], "240 to 260": [7.6, 0.024, 1.5, 0.13, 8.6], "260 to 280": [4.2, 0.015, 0.5, 0.09, 4.4], "280 to 300": [0.3, 0.0, 0.0, 0.02, 0.4], "300 to 320": [0.1, 0.0, 0.0, 0.03, 0.1]}}, "dielectric_response": {"method": "Perturbation theory in r²SCAN+rVV10 by our DFT code, on one shifted k-point, with the ions' part from the harmonic modes at Γ. One soft mode can dominate that part in a cell, so these are medians over cells 1, 2, 4 and 6.", "known_error": "These weren't checked against measurements, and defect levels in a quenched cell's gap can inflate them. In 99 chalcogenide cells the electronic constant was a median 6% above that of a method in VASP, and the static one 9%. In cell 1, the program warned that the k-points may be too few for this response.", "electronic_dielectric_constant": 8.93, "static_dielectric_constant": 16.1, "mean_born_charges_e": {"As": 1.3, "In": 3.2, "Se": -1.68}}, "run_times": ["r²SCAN+rVV10 relaxation, perturbation theory with a field and Allen–Feldman sums in our DFT code, 4 runs (100 atoms): 985 to 1,236 s each on 16 vCPUs (AMD EPYC).", "r²SCAN+rVV10 relaxation, perturbation theory and Allen–Feldman sums in our DFT code, 2 runs (100 atoms): 933 to 952 s each on 16 vCPUs (AMD EPYC)."]}